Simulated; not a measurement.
{"formula": "ZnZr2F11", "space_group": "C2/c", "property": "orbital make-up of the electronic states", "method": {"name": "r²SCAN, with Löwdin's projections of the states", "program": "our DFT code", "known_error": "In our tests on 61 crystals, our DFT code and VASP agreed within 0.05 eV on a centre and 1 point on a share nine times in ten, but another choice of orbitals often changes a share by 10 to 60% of itself, and typically moves a centre by 0.1 eV, or by 0.3 for an early metal's d and 0.7 for a metal's p."}, "notes": ["Our DFT code projects the states on free atoms' orbitals, made orthogonal by Löwdin's method, and our own script averages over energy, so counts and shares are approximate.", "A shell's centre is the mean energy of the middle 80% of its filled states, over all its element's atoms, and its marks are the means around their 10% and 90% points. Its count includes its share of the bonds, so a formally empty shell has one too.", "What a shell has below the lowest energy that is counted, as in the 2s bands of N, O and F, is left out, so its count can be short.", "In our tests against measurement (in arXiv:1505.05245 and arXiv:2007.11150), r²SCAN put the d states of Zn and Cd 1.6 to 3.2 eV too high.", "Energies are from the valence-band top, and states are counted down to −12 eV, or −17 for Zn 3d. A shell may have gaps between its marks, so its centre is a mean and needn't be a level. Weight in a distant band can pull a mark far out, and the centre too.", "The shares of the highest filled and the lowest empty state are means over any states that are degenerate with them. Those within 0.3 eV can differ, since a flatter band nearby can outweigh that state.", "The rest of the states lies in shells that aren't named, such as most elements' outer s, or in no orbital, as between the atoms. Most metals' empty p shells aren't projected on, so their neighbours' counts and shares take in part of that weight.", "The remaining notes are on the crystal's structure and ground state.", "Where the moments lie on non-metals, the gap in r²SCAN can be far narrower than a hybrid functional's.", "r²SCAN can choose the wrong magnetic order, or give one to a crystal that really has none."], "caution": "The crystal's structure or ground state is in some doubt; see the notes after the results.", "values": {"filled_shells": {"Zn 3d": {"electrons_per_atom": 9.9, "centre_eV": -2.13, "lower_mark_eV": -3.9, "upper_mark_eV": -0.2}, "Zr 4d": {"electrons_per_atom": 1.4, "centre_eV": -3.38, "lower_mark_eV": -4.7, "upper_mark_eV": -1.6}, "F 2p": {"electrons_per_atom": 5.5, "centre_eV": -2.22, "lower_mark_eV": -4.1, "upper_mark_eV": -0.8}}, "shares_within_0.3_eV_of_the_valence_band_top_percent": {"F 2p": 54, "Zn 3d": 43, "Zr 4d": 1, "the rest": 2}, "shares_within_0.3_eV_of_the_conduction_band_bottom_percent": {"F 2p": 99, "the rest": 1}, "shares_of_the_highest_filled_state_percent": {"F 2p": 55, "Zn 3d": 42, "Zr 4d": 1, "the rest": 2}, "shares_of_the_lowest_empty_state_percent": {"F 2p": 99, "the rest": 1}, "other_spins_edge_below_the_valence_band_top_eV": 0.01, "other_spins_edge_above_the_conduction_band_bottom_eV": 5.22, "top_and_bottom_have_opposite_spins": false}, "structure": {"cell": {"a": 12.996, "b": 8.097, "c": 9.438, "beta": 130.07}, "sites": [["Zn", "4e", 0, 0.1254, 0.25], ["Zr", "8f", 0.2421, 0.3551, 0.2123], ["F", "4c", 0.25, 0.25, 0], ["F", "8f", 0.0812, 0.0596, 0.7024], ["F", "8f", 0.0801, 0.2868, 0.1834], ["F", "8f", 0.1041, 0.4208, 0.9441], ["F", "8f", 0.1694, 0.1215, 0.5165], ["F", "8f", 0.2063, 0.3907, 0.7223]], "relaxed_in": "r²SCAN", "starting_structure": "a calculated one from the Alexandria database"}, "ground_state": {"method": "r²SCAN", "program": "our DFT code", "energy_above_hull_meV_per_atom": 80, "magnetic_order": "ferromagnetic", "kind_of_order_is_decided_in_this_method": false}, "notes_on_the_results": {"notes": ["The remaining notes are on the crystal's structure and ground state.", "The magnetic order is undecided, since the lowest states are too close to rank with confidence."]}, "run_times": {"this_property": ["Our DFT code, r²SCAN single point with density of states (28 atoms, 5×5×5 k-mesh, 9×9×9 k-mesh for the density of states, spin-polarised): 92 s on 16 vCPUs (AMD EPYC)."]}}